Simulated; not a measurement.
{"material": "amorphous Y₀.₅Zr₀.₅O₁.₂₇N₀.₃₂ on GaN", "family": "amorphous insulators on GaN and silicon carbide", "design": {"channel": "GaN", "host": "Zr", "guest": "Y", "share": 0.5, "nitrogen": 0.2}, "what": "one periodic stack of amorphous Y₀.₅Zr₀.₅O₁.₂₇N₀.₃₂ and GaN(0001), with two interfaces", "formula": "Ga120Y21Zr21H18N135O60", "method": "Quenched from the melt with the learned potential PET-MAD, and partly relaxed in r²SCAN with the channel's inner planes held. The barriers use this stack's line-up, HSE06 edges for the channel, and dielectric-dependent PBE0 edges for the vibrating glass. The channel is two mirrored halves, whose backs are capped with hydrogen and face each other across a gap.", "check_against_measurements": {"summary": "Barriers for holes were compared with 18 photoemission values from three groups, mostly of simple oxides on GaN. A change of insulator within one group's values was 0.63 eV off, against 1.03 eV for predicting no change, but among the metal oxides alone it was hardly better than predicting no change. Barriers for electrons failed the same check (1.6 eV off, no better than no change), and oxynitrides, the interface's own dipole and the other properties are unchecked.", "properties": {"barrier for holes": {"bar": "missed, with an error in a change of 0.63 eV, where 0.5 was allowed and predicting no change gives 1.03", "least_change_taken_as_resolved": "0.65 eV"}}, "failed": {"barrier for electrons": "an error in a change of 1.63 eV, against a bar of 0.50 and 1.60 for predicting no change"}}, "known_limit": "Against 12 measured cases on GaN and SiC, ten of this method's conduction edges were within about 0.8 eV, as often high as low. MgO's was about 3 eV too low, and that of an oxide of Al and Ti 1.5 eV too high. So a change in the barrier for electrons between insulators was no better than predicting none.", "caveats": ["By our own rule, a cell is partly crystallised if its cations' strongest Bragg peak is over half a perfect crystal's. Glassy ones have 0.15 to 0.4 of it, and some lie between.", "The hybrid's gaps of these glasses can miss those of real films by about 2 eV either way. Silica's is 9.9 eV against a measured 8.9 (Afanas'ev and Stesmans, 2000), and MgO's barriers on GaN are 2.3 eV for holes and 0.1 for electrons, against a measured 1.2 and 2.8 (Supardan and colleagues, 2019)."], "against_photoemission": "This very pair wasn't compared. In the check's ZrO₂ on GaN, the insulator's conduction edge over the channel's valence edge is 0.32 eV below one group's measured value, and the barrier for holes is 0.75 eV above one group's measured value. Nitrogen moves the valence edge, and this design may miss by another amount.", "quench_ps": 13.8, "partly_crystallised": false, "strongest_bragg_peak_of_the_cations": 0.336, "barriers_ev": {"electrons": 1.814, "holes": -0.467}, "r2scan_gap_at_one_k_point_ev": 0.814, "largest_force_left_ev_angstrom": 0.13, "structure_from_learned_potential": {"lattice_angstrom": [[9.567, 5.524, 0.0], [-9.567, 5.524, 0.0], [0.0, 0.0, 47.866]], "sites_fractional": [["Ga", 0.9987, 0.4973, 0.5858], ["Ga", 0.16, 0.8293, 0.5866], ["Ga", 0.993, 0.0012, 0.5864], ["Ga", 0.161, 0.3305, 0.5887], ["Ga", 0.3311, 0.6694, 0.5872], ["Ga", 0.3146, 0.1547, 0.585], ["Ga", 0.4919, 0.486, 0.5869], ["Ga", 0.6605, 0.829, 0.584], ["Ga", 0.4931, 0.0024, 0.588], ["Ga", 0.6623, 0.331, 0.5774], ["Ga", 0.8342, 0.6671, 0.5832], ["Ga", 0.8306, 0.1653, 0.5862], ["N", 0.1631, 0.6656, 0.5727], ["N", 0.3263, 0.9945, 0.5727], ["N", 0.1575, 0.1665, 0.572], ["N", 0.332, 0.4997, 0.5744], ["N", 0.4958, 0.8361, 0.5732], ["N", 0.4893, 0.3212, 0.5719], ["N", 0.6597, 0.6586, 0.5733], ["N", 0.8267, 0.9972, 0.5723], ["N", 0.6626, 0.1635, 0.5725], ["N", 0.8312, 0.4974, 0.5717], ["N", 0.9989, 0.8367, 0.5724], ["N", 0.9948, 0.3306, 0.5727], ["Ga", 0.1669, 0.6672, 0.532], ["Ga", 0.3327, 0.9989, 0.532], ["Ga", 0.1648, 0.1671, 0.5317], ["Ga", 0.3325, 0.4999, 0.5329], ["Ga", 0.4987, 0.8335, 0.5321], ["Ga", 0.4965, 0.332, 0.5306], ["Ga", 0.6651, 0.6653, 0.5318], ["Ga", 0.8333, 0.9998, 0.5316], ["Ga", 0.6664, 0.1636, 0.5311], ["Ga", 0.8355, 0.5012, 0.5304], ["Ga", 0.0015, 0.8354, 0.5316], ["Ga", 0.0, 0.3329, 0.5322], ["N", 0.0, 0.5, 0.5185], ["N", 0.1667, 0.8333, 0.5185], ["N", 0.0, 0.0, 0.5185], ["N", 0.1667, 0.3333, 0.5185], ["N", 0.3333, 0.6667, 0.5185], ["N", 0.3333, 0.1667, 0.5185], ["N", 0.5, 0.5, 0.5185], ["N", 0.6667, 0.8333, 0.5185], ["N", 0.5, 0.0, 0.5185], ["N", 0.6667, 0.3333, 0.5185], ["N", 0.8333, 0.6667, 0.5185], ["N", 0.8333, 0.1667, 0.5185], ["Ga", 0.0, 0.5, 0.4776], ["Ga", 0.1667, 0.8333, 0.4776], ["Ga", 0.0, 0.0, 0.4776], ["Ga", 0.1667, 0.3333, 0.4776], ["Ga", 0.3333, 0.6667, 0.4776], ["Ga", 0.3333, 0.1667, 0.4776], ["Ga", 0.5, 0.5, 0.4776], ["Ga", 0.6667, 0.8333, 0.4776], ["Ga", 0.5, 0.0, 0.4776], ["Ga", 0.6667, 0.3333, 0.4776], ["Ga", 0.8333, 0.6667, 0.4776], ["Ga", 0.8333, 0.1667, 0.4776], ["N", 0.1667, 0.6667, 0.4643], ["N", 0.3333, 1.0, 0.4643], ["N", 0.1667, 0.1667, 0.4643], ["N", 0.3333, 0.5, 0.4643], ["N", 0.5, 0.8333, 0.4643], ["N", 0.5, 0.3333, 0.4643], ["N", 0.6667, 0.6667, 0.4643], ["N", 0.8333, 1.0, 0.4643], ["N", 0.6667, 0.1667, 0.4643], ["N", 0.8333, 0.5, 0.4643], ["N", 0.0, 0.8333, 0.4643], ["N", 1.0, 0.3333, 0.4643], ["Ga", 0.1667, 0.6667, 0.4234], ["Ga", 0.3333, 1.0, 0.4234], ["Ga", 0.1667, 0.1667, 0.4234], ["Ga", 0.3333, 0.5, 0.4234], ["Ga", 0.5, 0.8333, 0.4234], ["Ga", 0.5, 0.3333, 0.4234], ["Ga", 0.6667, 0.6667, 0.4234], ["Ga", 0.8333, 1.0, 0.4234], ["Ga", 0.6667, 0.1667, 0.4234], ["Ga", 0.8333, 0.5, 0.4234], ["Ga", 0.0, 0.8333, 0.4234], ["Ga", 1.0, 0.3333, 0.4234], ["N", 0.0, 0.5, 0.41], ["N", 0.1667, 0.8333, 0.41], ["N", 0.0, 0.0, 0.41], ["N", 0.1667, 0.3333, 0.41], ["N", 0.3333, 0.6667, 0.41], ["N", 0.3333, 0.1667, 0.41], ["N", 0.5, 0.5, 0.41], ["N", 0.6667, 0.8333, 0.41], ["N", 0.5, 0.0, 0.41], ["N", 0.6667, 0.3333, 0.41], ["N", 0.8333, 0.6667, 0.41], ["N", 0.8333, 0.1667, 0.41], ["Ga", 0.0, 0.5, 0.3691], ["Ga", 0.1667, 0.8333, 0.3691], ["Ga", 0.0, 0.0, 0.3691], ["Ga", 0.1667, 0.3333, 0.3691], ["Ga", 0.3333, 0.6667, 0.3691], ["Ga", 0.3333, 0.1667, 0.3691], ["Ga", 0.5, 0.5, 0.3691], ["Ga", 0.6667, 0.8333, 0.3691], ["Ga", 0.5, 0.0, 0.3691], ["Ga", 0.6667, 0.3333, 0.3691], ["Ga", 0.8333, 0.6667, 0.3691], ["Ga", 0.8333, 0.1667, 0.3691], ["N", 0.1667, 0.6667, 0.3558], ["N", 0.3333, 1.0, 0.3558], ["N", 0.1667, 0.1667, 0.3558], ["N", 0.3333, 0.5, 0.3558], ["N", 0.5, 0.8333, 0.3558], ["N", 0.5, 0.3333, 0.3558], ["N", 0.6667, 0.6667, 0.3558], ["N", 0.8333, 1.0, 0.3558], ["N", 0.6667, 0.1667, 0.3558], ["N", 0.8333, 0.5, 0.3558], ["N", 0.0, 0.8333, 0.3558], ["N", 1.0, 0.3333, 0.3558], ["H", 0.3333, 1.0, 0.3344], ["H", 0.1667, 0.1667, 0.3344], ["H", 0.3333, 0.5, 0.3344], ["H", 0.5, 0.8333, 0.3344], ["H", 0.6667, 0.6667, 0.3344], ["H", 0.6667, 0.1667, 0.3344], ["H", 0.8333, 0.5, 0.3344], ["H", 0.0, 0.8333, 0.3344], ["H", 1.0, 0.3333, 0.3344], ["Ga", 0.0008, 0.5031, 0.998], ["Ga", 0.1714, 0.8408, 0.9994], ["Ga", 0.0, 0.0055, 0.0019], ["Ga", 0.1725, 0.338, 0.9978], ["Ga", 0.3334, 0.665, 0.0021], ["Ga", 0.341, 0.1766, 0.999], ["Ga", 0.5107, 0.5131, 0.9973], ["Ga", 0.6711, 0.8361, 0.0099], ["Ga", 0.5061, 0.9989, 0.999], ["Ga", 0.6684, 0.3427, 0.9967], ["Ga", 0.8424, 0.6768, 0.0023], ["Ga", 0.8356, 0.1737, 0.9991], ["N", 0.1663, 0.6706, 0.0127], ["N", 0.3403, 0.0058, 0.0119], ["N", 0.1703, 0.1712, 0.0126], ["N", 0.3371, 0.4994, 0.0132], ["N", 0.5017, 0.8335, 0.0148], ["N", 0.5057, 0.3435, 0.0127], ["N", 0.6738, 0.6712, 0.0156], ["N", 0.8346, 0.0082, 0.0145], ["N", 0.6682, 0.1725, 0.0118], ["N", 0.8371, 0.5048, 0.0128], ["N", 0.0087, 0.8437, 0.0145], ["N", 0.0057, 0.3385, 0.0121], ["Ga", 0.1653, 0.6666, 0.0539], ["Ga", 0.3342, 0.0012, 0.0535], ["Ga", 0.1686, 0.1686, 0.0538], ["Ga", 0.3339, 0.4987, 0.0539], ["Ga", 0.498, 0.8336, 0.0558], ["Ga", 0.5015, 0.335, 0.0534], ["Ga", 0.6665, 0.6639, 0.056], ["Ga", 0.8358, 0.0036, 0.0558], ["Ga", 0.6668, 0.1682, 0.0532], ["Ga", 0.8336, 0.4993, 0.0537], ["Ga", 0.0018, 0.8347, 0.0549], ["Ga", 0.0018, 0.3348, 0.0535], ["N", 0.0, 0.5, 0.0676], ["N", 0.1667, 0.8333, 0.0676], ["N", 0.0, 0.0, 0.0676], ["N", 0.1667, 0.3333, 0.0676], ["N", 0.3333, 0.6667, 0.0676], ["N", 0.3333, 0.1667, 0.0676], ["N", 0.5, 0.5, 0.0676], ["N", 0.6667, 0.8333, 0.0676], ["N", 0.5, 0.0, 0.0676], ["N", 0.6667, 0.3333, 0.0676], ["N", 0.8333, 0.6667, 0.0676], ["N", 0.8333, 0.1667, 0.0676], ["Ga", 0.0, 0.5, 0.1085], ["Ga", 0.1667, 0.8333, 0.1085], ["Ga", 0.0, 0.0, 0.1085], ["Ga", 0.1667, 0.3333, 0.1085], ["Ga", 0.3333, 0.6667, 0.1085], ["Ga", 0.3333, 0.1667, 0.1085], ["Ga", 0.5, 0.5, 0.1085], ["Ga", 0.6667, 0.8333, 0.1085], ["Ga", 0.5, 0.0, 0.1085], ["Ga", 0.6667, 0.3333, 0.1085], ["Ga", 0.8333, 0.6667, 0.1085], ["Ga", 0.8333, 0.1667, 0.1085], ["N", 0.1667, 0.6667, 0.1219], ["N", 0.3333, 1.0, 0.1219], ["N", 0.1667, 0.1667, 0.1219], ["N", 0.3333, 0.5, 0.1219], ["N", 0.5, 0.8333, 0.1219], ["N", 0.5, 0.3333, 0.1219], ["N", 0.6667, 0.6667, 0.1219], ["N", 0.8333, 1.0, 0.1219], ["N", 0.6667, 0.1667, 0.1219], ["N", 0.8333, 0.5, 0.1219], ["N", 0.0, 0.8333, 0.1219], ["N", 1.0, 0.3333, 0.1219], ["Ga", 0.1667, 0.6667, 0.1628], ["Ga", 0.3333, 1.0, 0.1628], ["Ga", 0.1667, 0.1667, 0.1628], ["Ga", 0.3333, 0.5, 0.1628], ["Ga", 0.5, 0.8333, 0.1628], ["Ga", 0.5, 0.3333, 0.1628], ["Ga", 0.6667, 0.6667, 0.1628], ["Ga", 0.8333, 1.0, 0.1628], ["Ga", 0.6667, 0.1667, 0.1628], ["Ga", 0.8333, 0.5, 0.1628], ["Ga", 0.0, 0.8333, 0.1628], ["Ga", 1.0, 0.3333, 0.1628], ["N", 0.0, 0.5, 0.1761], ["N", 0.1667, 0.8333, 0.1761], ["N", 0.0, 0.0, 0.1761], ["N", 0.1667, 0.3333, 0.1761], ["N", 0.3333, 0.6667, 0.1761], ["N", 0.3333, 0.1667, 0.1761], ["N", 0.5, 0.5, 0.1761], ["N", 0.6667, 0.8333, 0.1761], ["N", 0.5, 0.0, 0.1761], ["N", 0.6667, 0.3333, 0.1761], ["N", 0.8333, 0.6667, 0.1761], ["N", 0.8333, 0.1667, 0.1761], ["Ga", 0.0, 0.5, 0.217], ["Ga", 0.1667, 0.8333, 0.217], ["Ga", 0.0, 0.0, 0.217], ["Ga", 0.1667, 0.3333, 0.217], ["Ga", 0.3333, 0.6667, 0.217], ["Ga", 0.3333, 0.1667, 0.217], ["Ga", 0.5, 0.5, 0.217], ["Ga", 0.6667, 0.8333, 0.217], ["Ga", 0.5, 0.0, 0.217], ["Ga", 0.6667, 0.3333, 0.217], ["Ga", 0.8333, 0.6667, 0.217], ["Ga", 0.8333, 0.1667, 0.217], ["N", 0.1667, 0.6667, 0.2304], ["N", 0.3333, 1.0, 0.2304], ["N", 0.1667, 0.1667, 0.2304], ["N", 0.3333, 0.5, 0.2304], ["N", 0.5, 0.8333, 0.2304], ["N", 0.5, 0.3333, 0.2304], ["N", 0.6667, 0.6667, 0.2304], ["N", 0.8333, 1.0, 0.2304], ["N", 0.6667, 0.1667, 0.2304], ["N", 0.8333, 0.5, 0.2304], ["N", 0.0, 0.8333, 0.2304], ["N", 1.0, 0.3333, 0.2304], ["H", 0.3333, 1.0, 0.2517], ["H", 0.1667, 0.1667, 0.2517], ["H", 0.3333, 0.5, 0.2517], ["H", 0.5, 0.8333, 0.2517], ["H", 0.6667, 0.6667, 0.2517], ["H", 0.6667, 0.1667, 0.2517], ["H", 0.8333, 0.5, 0.2517], ["H", 0.0, 0.8333, 0.2517], ["H", 1.0, 0.3333, 0.2517], ["O", 0.5041, 0.5218, 0.7942], ["O", 0.8549, 0.1887, 0.9603], ["O", 0.2985, 0.0145, 0.6715], ["Zr", 0.7056, 0.6445, 0.8159], ["Y", 0.0491, 0.7637, 0.8165], ["Zr", 0.6953, 0.0796, 0.8813], ["N", 0.7194, 0.8149, 0.7941], ["O", 0.6315, 0.2233, 0.8631], ["Y", 0.9057, 0.9096, 0.77], ["O", 0.7645, 0.2873, 0.7371], ["N", 0.5972, 0.9623, 0.7396], ["N", 0.9446, 0.1304, 0.7587], ["Y", 0.2061, 0.6169, 0.7154], ["Y", 0.6677, 0.2584, 0.8188], ["N", 0.0886, 0.0664, 0.9131], ["O", 0.1473, 0.8286, 0.6266], ["O", 0.9563, 0.7943, 0.672], ["Zr", 0.7613, 0.1396, 0.7625], ["O", 0.4359, 0.6702, 0.7237], ["N", 0.6841, 0.3667, 0.9569], ["O", 0.5764, 0.4434, 0.8449], ["O", 0.3076, 0.938, 0.9062], ["O", 0.8406, 0.3151, 0.79], ["N", 0.49, 0.2661, 0.7991], ["Y", 0.584, 0.8727, 0.8192], ["O", 0.6067, 0.7169, 0.8446], ["O", 0.9658, 0.0046, 0.9637], ["Y", 0.1889, 0.6728, 0.9383], ["Y", 0.4569, 0.2344, 0.6465], ["Y", 0.8261, 0.3669, 0.6963], ["O", 0.6497, 0.8165, 0.6232], ["O", 0.5164, 0.4441, 0.624], ["O", 0.1119, 0.6009, 0.8943], ["Zr", 0.0194, 0.884, 0.939], ["N", 0.5947, 0.5374, 0.9041], ["O", 0.3378, 0.6637, 0.9645], ["Y", 0.2249, 0.051, 0.8804], ["Zr", 0.1738, 0.5056, 0.6479], ["Y", 0.6661, 0.6413, 0.6427], ["N", 0.8648, 0.6491, 0.7873], ["O", 0.8003, 0.4555, 0.9027], ["O", 0.8601, 0.7197, 0.9649], ["Zr", 0.0137, 0.172, 0.9358], ["Zr", 0.4464, 0.3423, 0.7639], ["Y", 0.5374, 0.7851, 0.9412], ["N", 0.616, 0.6609, 0.685], ["O", 0.9563, 0.2778, 0.9078], ["O", 0.433, 0.3127, 0.6856], ["O", 0.1632, 0.8441, 0.9596], ["O", 0.7588, 0.815, 0.7319], ["N", 0.1441, 0.3401, 0.6269], ["O", 0.9633, 0.5183, 0.8456], ["O", 0.1552, 0.6797, 0.6716], ["Zr", 0.6437, 0.9728, 0.6435], ["Zr", 0.1042, 0.9733, 0.6509], ["O", 0.2667, 0.8056, 0.7365], ["O", 0.847, 0.1689, 0.8539], ["Zr", 0.1311, 0.3096, 0.7605], ["O", 0.8072, 0.1413, 0.6247], ["O", 0.2846, 0.5128, 0.6821], ["O", 0.1024, 0.4746, 0.7518], ["O", 0.2349, 0.4117, 0.8475], ["Zr", 0.9632, 0.6341, 0.6511], ["Zr", 0.3707, 0.3717, 0.8283], ["O", 0.1779, 0.3233, 0.9574], ["Y", 0.3869, 0.3766, 0.9351], ["Zr", 0.6208, 0.8584, 0.7069], ["Zr", 0.3264, 0.8597, 0.6525], ["Y", 0.9073, 0.4909, 0.7628], ["O", 0.2863, 0.1687, 0.8405], ["O", 0.9988, 0.4991, 0.9583], ["O", 0.4172, 0.2359, 0.902], ["O", 0.5825, 0.5062, 0.7361], ["Zr", 0.4089, 0.9147, 0.7636], ["Zr", 0.2831, 0.0835, 0.7974], ["Zr", 0.4346, 0.4939, 0.7023], ["O", 0.8515, 0.6662, 0.6211], ["O", 0.982, 0.0074, 0.6251], ["O", 0.7013, 0.916, 0.9045], ["Y", 0.5507, 0.6897, 0.763], ["O", 0.5271, 0.9347, 0.8593], ["N", 0.2838, 0.3344, 0.733], ["O", 0.3826, 0.7196, 0.9115], ["O", 0.7724, 0.4963, 0.6687], ["O", 0.0995, 0.0995, 0.6797], ["O", 0.9288, 0.5623, 0.7181], ["O", 0.2558, 0.2886, 0.7904], ["O", 0.6114, 0.0614, 0.795], ["Y", 0.7231, 0.7483, 0.8824], ["O", 0.3603, 0.1963, 0.9607], ["O", 0.139, 0.8248, 0.8608], ["N", 0.5471, 0.5619, 0.959], ["O", 0.4852, 0.8619, 0.6742], ["O", 0.0067, 0.5172, 0.6241], ["Y", 0.2694, 0.1401, 0.7106], ["O", 0.9969, 0.3724, 0.6751], ["Zr", 0.8257, 0.3305, 0.9356], ["Y", 0.7855, 0.6582, 0.7095], ["Y", 0.9786, 0.1784, 0.6558], ["O", 0.8552, 0.7058, 0.8487], ["O", 0.6569, 0.1647, 0.9157], ["Y", 0.031, 0.3763, 0.864], ["Zr", 0.7273, 0.565, 0.9379], ["O", 0.2827, 0.9017, 0.8002], ["O", 0.5119, 0.9638, 0.9613], ["O", 0.3183, 0.6903, 0.6258], ["O", 0.7621, 0.0246, 0.6784], ["O", 0.4309, 0.7679, 0.7857], ["O", 0.0689, 0.9579, 0.8011], ["Y", 0.32, 0.795, 0.877], ["Y", 0.4546, 0.0948, 0.9362], ["N", 0.3399, 0.1137, 0.7541], ["Zr", 0.5986, 0.3708, 0.8824], ["Zr", 0.9625, 0.6403, 0.8785], ["N", 0.9024, 0.7391, 0.9099], ["O", 0.2763, 0.131, 0.623], ["N", 0.4935, 0.0216, 0.6279]]}, "structure_after_r2scan": {"lattice_angstrom": [[9.567, 5.524, 0.0], [-9.567, 5.524, 0.0], [0.0, 0.0, 47.866]], "sites_fractional": [["Ga", 0.9992, 0.4962, 0.5863], ["Ga", 0.1609, 0.8282, 0.5872], ["Ga", 0.9936, 0.9999, 0.5868], ["Ga", 0.1612, 0.3296, 0.5894], ["Ga", 0.3316, 0.6678, 0.5876], ["Ga", 0.3153, 0.1537, 0.5855], ["Ga", 0.4935, 0.485, 0.5873], ["Ga", 0.6613, 0.8272, 0.5844], ["Ga", 0.4937, 0.001, 0.5887], ["Ga", 0.6629, 0.3308, 0.5781], ["Ga", 0.8355, 0.6664, 0.5839], ["Ga", 0.8305, 0.1635, 0.5866], ["N", 0.1637, 0.6646, 0.5728], ["N", 0.327, 0.9935, 0.5729], ["N", 0.1581, 0.1654, 0.5722], ["N", 0.3332, 0.4989, 0.5746], ["N", 0.4966, 0.8346, 0.5733], ["N", 0.4896, 0.32, 0.5718], ["N", 0.6613, 0.6577, 0.5732], ["N", 0.8273, 0.9958, 0.5724], ["N", 0.6631, 0.1631, 0.5727], ["N", 0.8321, 0.497, 0.5719], ["N", 0.9999, 0.8358, 0.5725], ["N", 0.9948, 0.3294, 0.5729], ["Ga", 0.167, 0.6672, 0.5323], ["Ga", 0.3326, 0.9988, 0.5324], ["Ga", 0.1649, 0.1672, 0.5321], ["Ga", 0.3326, 0.4999, 0.5333], ["Ga", 0.4986, 0.8334, 0.5325], ["Ga", 0.4965, 0.3318, 0.5309], ["Ga", 0.6653, 0.6653, 0.5321], ["Ga", 0.8334, 0.9998, 0.532], ["Ga", 0.6663, 0.1635, 0.5315], ["Ga", 0.8356, 0.5012, 0.5308], ["Ga", 0.0016, 0.8354, 0.532], ["Ga", 1.0, 0.3328, 0.5325], ["N", 0.0, 0.5, 0.5185], ["N", 0.1667, 0.8333, 0.5185], ["N", 0.0, 0.0, 0.5185], ["N", 0.1667, 0.3333, 0.5185], ["N", 0.3333, 0.6667, 0.5185], ["N", 0.3333, 0.1667, 0.5185], ["N", 0.5, 0.5, 0.5185], ["N", 0.6667, 0.8333, 0.5185], ["N", 0.5, 0.0, 0.5185], ["N", 0.6667, 0.3333, 0.5185], ["N", 0.8333, 0.6667, 0.5185], ["N", 0.8333, 0.1667, 0.5185], ["Ga", 0.0, 0.5, 0.4776], ["Ga", 0.1667, 0.8333, 0.4776], ["Ga", 0.0, 0.0, 0.4776], ["Ga", 0.1667, 0.3333, 0.4776], ["Ga", 0.3333, 0.6667, 0.4776], ["Ga", 0.3333, 0.1667, 0.4776], ["Ga", 0.5, 0.5, 0.4776], ["Ga", 0.6667, 0.8333, 0.4776], ["Ga", 0.5, 0.0, 0.4776], ["Ga", 0.6667, 0.3333, 0.4776], ["Ga", 0.8333, 0.6667, 0.4776], ["Ga", 0.8333, 0.1667, 0.4776], ["N", 0.1667, 0.6667, 0.4643], ["N", 0.3333, 1.0, 0.4643], ["N", 0.1667, 0.1667, 0.4643], ["N", 0.3333, 0.5, 0.4643], ["N", 0.5, 0.8333, 0.4643], ["N", 0.5, 0.3333, 0.4643], ["N", 0.6667, 0.6667, 0.4643], ["N", 0.8333, 1.0, 0.4643], ["N", 0.6667, 0.1667, 0.4643], ["N", 0.8333, 0.5, 0.4643], ["N", 0.0, 0.8333, 0.4643], ["N", 1.0, 0.3333, 0.4643], ["Ga", 0.1667, 0.6667, 0.4234], ["Ga", 0.3333, 1.0, 0.4234], ["Ga", 0.1667, 0.1667, 0.4234], ["Ga", 0.3333, 0.5, 0.4234], ["Ga", 0.5, 0.8333, 0.4234], ["Ga", 0.5, 0.3333, 0.4234], ["Ga", 0.6667, 0.6667, 0.4234], ["Ga", 0.8333, 1.0, 0.4234], ["Ga", 0.6667, 0.1667, 0.4234], ["Ga", 0.8333, 0.5, 0.4234], ["Ga", 0.0, 0.8333, 0.4234], ["Ga", 1.0, 0.3333, 0.4234], ["N", 0.0, 0.5, 0.41], ["N", 0.1667, 0.8333, 0.41], ["N", 0.0, 0.0, 0.41], ["N", 0.1667, 0.3333, 0.41], ["N", 0.3333, 0.6667, 0.41], ["N", 0.3333, 0.1667, 0.41], ["N", 0.5, 0.5, 0.41], ["N", 0.6667, 0.8333, 0.41], ["N", 0.5, 0.0, 0.41], ["N", 0.6667, 0.3333, 0.41], ["N", 0.8333, 0.6667, 0.41], ["N", 0.8333, 0.1667, 0.41], ["Ga", 0.0, 0.5, 0.3691], ["Ga", 0.1667, 0.8333, 0.3691], ["Ga", 0.0, 0.0, 0.3691], ["Ga", 0.1667, 0.3333, 0.3691], ["Ga", 0.3333, 0.6667, 0.3691], ["Ga", 0.3333, 0.1667, 0.3691], ["Ga", 0.5, 0.5, 0.3691], ["Ga", 0.6667, 0.8333, 0.3691], ["Ga", 0.5, 0.0, 0.3691], ["Ga", 0.6667, 0.3333, 0.3691], ["Ga", 0.8333, 0.6667, 0.3691], ["Ga", 0.8333, 0.1667, 0.3691], ["N", 0.1667, 0.6667, 0.3558], ["N", 0.3333, 1.0, 0.3558], ["N", 0.1667, 0.1667, 0.3558], ["N", 0.3333, 0.5, 0.3558], ["N", 0.5, 0.8333, 0.3558], ["N", 0.5, 0.3333, 0.3558], ["N", 0.6667, 0.6667, 0.3558], ["N", 0.8333, 1.0, 0.3558], ["N", 0.6667, 0.1667, 0.3558], ["N", 0.8333, 0.5, 0.3558], ["N", 0.0, 0.8333, 0.3558], ["N", 1.0, 0.3333, 0.3558], ["H", 0.3333, 1.0, 0.3344], ["H", 0.1667, 0.1667, 0.3344], ["H", 0.3333, 0.5, 0.3344], ["H", 0.5, 0.8333, 0.3344], ["H", 0.6667, 0.6667, 0.3344], ["H", 0.6667, 0.1667, 0.3344], ["H", 0.8333, 0.5, 0.3344], ["H", 0.0, 0.8333, 0.3344], ["H", 1.0, 0.3333, 0.3344], ["Ga", 0.0009, 0.5022, 0.9978], ["Ga", 0.1711, 0.8393, 0.9995], ["Ga", 0.0003, 0.0045, 0.0016], ["Ga", 0.1734, 0.3372, 0.9978], ["Ga", 0.3338, 0.6642, 0.0019], ["Ga", 0.3413, 0.1746, 0.9992], ["Ga", 0.5104, 0.5117, 0.9974], ["Ga", 0.6715, 0.8355, 0.0094], ["Ga", 0.5062, 0.9978, 0.999], ["Ga", 0.6689, 0.3422, 0.9962], ["Ga", 0.8421, 0.6762, 0.0023], ["Ga", 0.8364, 0.1735, 0.9989], ["N", 0.1667, 0.6697, 0.0128], ["N", 0.3404, 0.004, 0.0122], ["N", 0.1706, 0.1703, 0.0127], ["N", 0.3373, 0.4989, 0.0133], ["N", 0.5021, 0.8327, 0.0149], ["N", 0.5061, 0.3419, 0.0129], ["N", 0.6739, 0.671, 0.0157], ["N", 0.835, 0.0077, 0.0145], ["N", 0.669, 0.172, 0.0118], ["N", 0.8375, 0.5046, 0.0128], ["N", 0.0088, 0.8431, 0.0146], ["N", 0.0066, 0.3382, 0.0122], ["Ga", 0.1651, 0.6666, 0.0537], ["Ga", 0.3341, 0.0009, 0.0534], ["Ga", 0.1685, 0.1685, 0.0536], ["Ga", 0.3338, 0.4984, 0.0537], ["Ga", 0.4981, 0.8336, 0.0556], ["Ga", 0.5017, 0.3349, 0.0532], ["Ga", 0.6666, 0.664, 0.0557], ["Ga", 0.8357, 0.0036, 0.0555], ["Ga", 0.6669, 0.1684, 0.0529], ["Ga", 0.8335, 0.4991, 0.0535], ["Ga", 0.0017, 0.8346, 0.0547], ["Ga", 0.002, 0.3349, 0.0532], ["N", 0.0, 0.5, 0.0676], ["N", 0.1667, 0.8333, 0.0676], ["N", 0.0, 0.0, 0.0676], ["N", 0.1667, 0.3333, 0.0676], ["N", 0.3333, 0.6667, 0.0676], ["N", 0.3333, 0.1667, 0.0676], ["N", 0.5, 0.5, 0.0676], ["N", 0.6667, 0.8333, 0.0676], ["N", 0.5, 0.0, 0.0676], ["N", 0.6667, 0.3333, 0.0676], ["N", 0.8333, 0.6667, 0.0676], ["N", 0.8333, 0.1667, 0.0676], ["Ga", 0.0, 0.5, 0.1085], ["Ga", 0.1667, 0.8333, 0.1085], ["Ga", 0.0, 0.0, 0.1085], ["Ga", 0.1667, 0.3333, 0.1085], ["Ga", 0.3333, 0.6667, 0.1085], ["Ga", 0.3333, 0.1667, 0.1085], ["Ga", 0.5, 0.5, 0.1085], ["Ga", 0.6667, 0.8333, 0.1085], ["Ga", 0.5, 0.0, 0.1085], ["Ga", 0.6667, 0.3333, 0.1085], ["Ga", 0.8333, 0.6667, 0.1085], ["Ga", 0.8333, 0.1667, 0.1085], ["N", 0.1667, 0.6667, 0.1219], ["N", 0.3333, 1.0, 0.1219], ["N", 0.1667, 0.1667, 0.1219], ["N", 0.3333, 0.5, 0.1219], ["N", 0.5, 0.8333, 0.1219], ["N", 0.5, 0.3333, 0.1219], ["N", 0.6667, 0.6667, 0.1219], ["N", 0.8333, 1.0, 0.1219], ["N", 0.6667, 0.1667, 0.1219], ["N", 0.8333, 0.5, 0.1219], ["N", 0.0, 0.8333, 0.1219], ["N", 1.0, 0.3333, 0.1219], ["Ga", 0.1667, 0.6667, 0.1628], ["Ga", 0.3333, 1.0, 0.1628], ["Ga", 0.1667, 0.1667, 0.1628], ["Ga", 0.3333, 0.5, 0.1628], ["Ga", 0.5, 0.8333, 0.1628], ["Ga", 0.5, 0.3333, 0.1628], ["Ga", 0.6667, 0.6667, 0.1628], ["Ga", 0.8333, 1.0, 0.1628], ["Ga", 0.6667, 0.1667, 0.1628], ["Ga", 0.8333, 0.5, 0.1628], ["Ga", 0.0, 0.8333, 0.1628], ["Ga", 1.0, 0.3333, 0.1628], ["N", 0.0, 0.5, 0.1761], ["N", 0.1667, 0.8333, 0.1761], ["N", 0.0, 0.0, 0.1761], ["N", 0.1667, 0.3333, 0.1761], ["N", 0.3333, 0.6667, 0.1761], ["N", 0.3333, 0.1667, 0.1761], ["N", 0.5, 0.5, 0.1761], ["N", 0.6667, 0.8333, 0.1761], ["N", 0.5, 0.0, 0.1761], ["N", 0.6667, 0.3333, 0.1761], ["N", 0.8333, 0.6667, 0.1761], ["N", 0.8333, 0.1667, 0.1761], ["Ga", 0.0, 0.5, 0.217], ["Ga", 0.1667, 0.8333, 0.217], ["Ga", 0.0, 0.0, 0.217], ["Ga", 0.1667, 0.3333, 0.217], ["Ga", 0.3333, 0.6667, 0.217], ["Ga", 0.3333, 0.1667, 0.217], ["Ga", 0.5, 0.5, 0.217], ["Ga", 0.6667, 0.8333, 0.217], ["Ga", 0.5, 0.0, 0.217], ["Ga", 0.6667, 0.3333, 0.217], ["Ga", 0.8333, 0.6667, 0.217], ["Ga", 0.8333, 0.1667, 0.217], ["N", 0.1667, 0.6667, 0.2304], ["N", 0.3333, 1.0, 0.2304], ["N", 0.1667, 0.1667, 0.2304], ["N", 0.3333, 0.5, 0.2304], ["N", 0.5, 0.8333, 0.2304], ["N", 0.5, 0.3333, 0.2304], ["N", 0.6667, 0.6667, 0.2304], ["N", 0.8333, 1.0, 0.2304], ["N", 0.6667, 0.1667, 0.2304], ["N", 0.8333, 0.5, 0.2304], ["N", 0.0, 0.8333, 0.2304], ["N", 1.0, 0.3333, 0.2304], ["H", 0.3333, 1.0, 0.2517], ["H", 0.1667, 0.1667, 0.2517], ["H", 0.3333, 0.5, 0.2517], ["H", 0.5, 0.8333, 0.2517], ["H", 0.6667, 0.6667, 0.2517], ["H", 0.6667, 0.1667, 0.2517], ["H", 0.8333, 0.5, 0.2517], ["H", 0.0, 0.8333, 0.2517], ["H", 1.0, 0.3333, 0.2517], ["O", 0.5054, 0.5149, 0.7944], ["O", 0.8578, 0.1889, 0.9606], ["O", 0.2998, 0.0119, 0.6717], ["Zr", 0.7073, 0.6352, 0.8161], ["Y", 0.0514, 0.7579, 0.817], ["Zr", 0.6925, 0.0736, 0.8809], ["N", 0.7211, 0.8075, 0.7945], ["O", 0.622, 0.2116, 0.8635], ["Y", 0.909, 0.9062, 0.7711], ["O", 0.7664, 0.2825, 0.7375], ["N", 0.597, 0.9607, 0.7392], ["N", 0.9459, 0.1245, 0.759], ["Y", 0.2063, 0.6119, 0.7164], ["Y", 0.6649, 0.2441, 0.819], ["N", 0.0946, 0.0665, 0.9141], ["O", 0.1498, 0.8264, 0.6268], ["O", 0.9604, 0.7918, 0.6723], ["Zr", 0.7614, 0.1323, 0.7625], ["O", 0.4382, 0.6662, 0.724], ["N", 0.6849, 0.3632, 0.9566], ["O", 0.5767, 0.439, 0.8452], ["O", 0.3095, 0.9349, 0.9068], ["O", 0.8391, 0.305, 0.7905], ["N", 0.4926, 0.259, 0.7991], ["Y", 0.5796, 0.859, 0.819], ["O", 0.6048, 0.7075, 0.8448], ["O", 0.965, 0.0021, 0.9638], ["Y", 0.1892, 0.6715, 0.938], ["Y", 0.4582, 0.2328, 0.6473], ["Y", 0.8258, 0.3617, 0.6969], ["O", 0.6496, 0.8109, 0.6233], ["O", 0.5218, 0.4413, 0.6238], ["O", 0.1126, 0.5988, 0.8945], ["Zr", 0.0194, 0.8811, 0.939], ["N", 0.5942, 0.53, 0.9049], ["O", 0.3383, 0.6636, 0.9646], ["Y", 0.2278, 0.0489, 0.8806], ["Zr", 0.1761, 0.5024, 0.6486], ["Y", 0.669, 0.638, 0.6437], ["N", 0.865, 0.6386, 0.7884], ["O", 0.8019, 0.4485, 0.9017], ["O", 0.8576, 0.7191, 0.9652], ["Zr", 0.0173, 0.1712, 0.9361], ["Zr", 0.4482, 0.3356, 0.7646], ["Y", 0.5365, 0.7826, 0.9406], ["N", 0.6183, 0.6576, 0.6857], ["O", 0.9665, 0.2827, 0.9086], ["O", 0.4356, 0.3092, 0.6862], ["O", 0.1615, 0.8403, 0.9601], ["O", 0.7603, 0.81, 0.7329], ["N", 0.147, 0.3371, 0.6274], ["O", 0.971, 0.5203, 0.8456], ["O", 0.1573, 0.6761, 0.6719], ["Zr", 0.6442, 0.9671, 0.6439], ["Zr", 0.1059, 0.9708, 0.6511], ["O", 0.2646, 0.7989, 0.7374], ["O", 0.8472, 0.1703, 0.8547], ["Zr", 0.1319, 0.3031, 0.7609], ["O", 0.8066, 0.1363, 0.6248], ["O", 0.2839, 0.5071, 0.6827], ["O", 0.103, 0.4678, 0.7524], ["O", 0.2371, 0.409, 0.8475], ["Zr", 0.9648, 0.6306, 0.6517], ["Zr", 0.3716, 0.367, 0.8283], ["O", 0.182, 0.3209, 0.958], ["Y", 0.3885, 0.3703, 0.935], ["Zr", 0.6229, 0.854, 0.7075], ["Zr", 0.3272, 0.8568, 0.6534], ["Y", 0.9082, 0.4821, 0.7636], ["O", 0.2916, 0.1669, 0.8413], ["O", 0.9991, 0.4986, 0.9586], ["O", 0.4197, 0.2316, 0.9027], ["O", 0.5841, 0.5011, 0.7364], ["Zr", 0.4104, 0.9076, 0.7639], ["Zr", 0.2841, 0.0767, 0.7974], ["Zr", 0.4349, 0.4892, 0.7032], ["O", 0.8539, 0.6643, 0.6215], ["O", 0.9823, 0.0031, 0.6253], ["O", 0.6979, 0.9087, 0.9044], ["Y", 0.5552, 0.6812, 0.7629], ["O", 0.5264, 0.927, 0.8589], ["N", 0.2862, 0.3302, 0.7333], ["O", 0.3812, 0.7169, 0.9115], ["O", 0.7743, 0.493, 0.669], ["O", 0.1014, 0.0976, 0.6797], ["O", 0.9308, 0.5558, 0.7185], ["O", 0.2563, 0.2806, 0.7908], ["O", 0.6102, 0.0492, 0.7949], ["Y", 0.7191, 0.7397, 0.8824], ["O", 0.3623, 0.1916, 0.9612], ["O", 0.1394, 0.8228, 0.8614], ["N", 0.5476, 0.5576, 0.9594], ["O", 0.4863, 0.8589, 0.6745], ["O", 0.0071, 0.5139, 0.6244], ["Y", 0.2701, 0.1358, 0.7115], ["O", 0.9963, 0.3688, 0.6748], ["Zr", 0.8294, 0.3285, 0.9349], ["Y", 0.7855, 0.6516, 0.7107], ["Y", 0.9791, 0.175, 0.6563], ["O", 0.8541, 0.6989, 0.8493], ["O", 0.6617, 0.1586, 0.9162], ["Y", 0.0345, 0.377, 0.864], ["Zr", 0.7269, 0.5611, 0.9384], ["O", 0.2864, 0.8964, 0.8009], ["O", 0.5131, 0.9614, 0.9617], ["O", 0.3187, 0.6862, 0.626], ["O", 0.7631, 0.0199, 0.6786], ["O", 0.4314, 0.7579, 0.785], ["O", 0.0699, 0.9508, 0.8021], ["Y", 0.3188, 0.792, 0.8768], ["Y", 0.4585, 0.0939, 0.936], ["N", 0.3355, 0.1056, 0.7548], ["Zr", 0.5985, 0.3658, 0.8821], ["Zr", 0.9624, 0.6369, 0.8784], ["N", 0.9012, 0.7332, 0.9105], ["O", 0.2784, 0.1293, 0.6232], ["N", 0.4949, 0.0184, 0.6284]]}, "definitions": "The barrier for holes is the channel's valence edge less the insulator's, and that for electrons is the insulator's conduction edge less the channel's. By our own rule, the glass's valence edge passes over one filled level for every 20 anions, which in oxides usually puts it 0.2 to 0.7 eV under the highest, and with nitrogen can put it further. Its conduction edge passes over up to as many empty levels that are spread over fewer than ten atoms.", "run_times": ["r²SCAN and HSE06 on the channel's crystal (4 atoms): 11 s on 16 vCPUs (Intel Xeon).", "melt, quench and vibrations of the glass with PET-MAD, 6 runs (99 atoms): 1,512 to 1,624 s each on 4 vCPUs (AMD EPYC).", "r²SCAN relaxation of the glass in the DFT code, 6 runs (99 atoms): 198 to 818 s each on 16 vCPUs (AMD EPYC, Intel Xeon).", "levels of the glass in the DFT code, once with HSE06 and twice with dielectric-dependent PBE0, 6 runs (99 atoms): 198 to 499 s each on 16 vCPUs (AMD EPYC, Intel Xeon).", "melt and quench of the insulator on the channel with PET-MAD, 10 runs (285 atoms): 1,061 to 1,895 s each on 16 vCPUs (AMD EPYC).", "r²SCAN relaxation of the stack in the DFT code, 10 runs (375 atoms): 337 to 793 s each on 16 vCPUs (AMD EPYC, Intel Xeon)."]}